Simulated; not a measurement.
{"formula": "Cs4PuF7", "space_group": "C2/m", "property": "magnetic ground state among collinear orders", "method": {"name": "r²SCAN", "program": "dft", "known_error": "On compounds of Ce, Yb and the actinides in our tests, it told rightly whether a magnet has a net moment or is an antiferromagnet in 29 of 41, and gave moments to 30 of 43 that have no magnetic order."}, "notes": ["The moments are spins alone, and a site's is that within a sphere whose radius is about 0.4 of its atom's shortest bond.", "The values with spin–orbit coupling rest on a further run, with no atom moved and the spins started along c. All the others leave it out. A small change in an actinide's spin doesn't show that the coupling matters little.", "A partly filled 5f shell has several states in r²SCAN, and a calculation can end in one that is up to 0.1 eV per atom above the lowest, with another gap and another ranking of the magnetic orders.", "The moments on plutonium are the spins alone, without the orbital moment, which opposes the spin and is usually as large or larger. The real moments on plutonium, and their order, may be quite different, or they may vanish. With five 5f electrons plutonium's real moment is about 1 μB at most, and with six it is zero, so a larger spin here doesn't mean a larger real moment.", "r²SCAN puts the filled 5f levels of plutonium too high and the empty ones too low, so the real gap may be much wider than r²SCAN's, as it was by 1.5 to 2 eV in our tests of three dioxides.", "With spin–orbit coupling a gap in r²SCAN is usually too narrow, so it needn't be nearer the real one than the gap without."], "caution": "Some of these results are doubtful; see the notes after them.", "values": {"magnetic_order": "ferromagnetic", "kind_of_order_is_decided_in_this_method": false, "net_moment_μB_per_formula_unit": 5.0, "magnetisation_T": 0.18, "site_moments_μB": {"Pu": 4.34}, "with_spin_orbit": {"sizes_of_spin_moments_μB": {"Pu": 4.19}, "net_spin_moment_μB_per_formula_unit": 4.86}, "without_it_on_the_same_k_points": {"sizes_of_spin_moments_μB": {"Pu": 4.34}, "net_spin_moment_μB_per_formula_unit": 5.0}}, "structure": {"cell": {"a": 22.012, "b": 4.642, "c": 6.632, "beta": 108.52}, "sites": [["Cs", "4i", 0.2972, 0, 0.8143], ["Cs", "4i", 0.4104, 0, 0.4584], ["Pu", "2a", 0, 0, 0], ["F", "2b", 0, 0.5, 0], ["F", "4i", 0.0464, 0, 0.7433], ["F", "4i", 0.0994, 0, 0.2455], ["F", "4i", 0.2812, 0, 0.2463]], "relaxed_in": "r²SCAN", "starting_structure": "a calculated one from the Alexandria database"}, "ground_state": {"method": "r²SCAN", "program": "dft", "energy_above_hull_meV_per_atom": 73}, "notes_on_the_results": {"notes": ["The lowest orders that were compared lie within 1 meV per magnetic atom of each other, so in this method the crystal would order only below about 10 K, if at all, unless other pairs of spins couple more strongly.", "The magnetic order is undecided, since the lowest states are too close to rank with confidence. One of them has opposed spins and no net moment, and the values are for another. The pairs that F bridges at over 140° are Pu–F–Pu at 4.64 Å (180°).", "No state is clearly lower than this one, of those found from seven collinear starts. With the two compared states relaxed and with the full k-points, the best other state, in which the share of Pu–Pu pairs that are opposed is all at 4.64 Å, all at 6.63 Å and half at 11.14 Å, lies 0.1 meV per Pu lower. That is so slight that parallel spins are shown by convention. The gap depends on the order: in r²SCAN and on the same k-points, another state, with opposed spins and no net moment, has a gap that is 0.09 eV wider."]}}